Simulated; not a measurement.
{"formula": "Cs3InS3", "space_group": "C2/m", "property": "lattice thermal conductivity", "of": {"temperature_K": 300}, "method": {"name": "the phonons' Boltzmann equation with three-phonon, four-phonon and isotope scattering, and wave-like tunnelling between branches, on forces from r²SCAN+rVV10", "program": "The DFT code, phono3py 4.13 and FourPhonon 1.3, with our own scripts for the force constants", "known_error": "In our test of r²SCAN near 300 K on 7 crystals with such strongly damped phonons, it was typically a factor of 1.4 from the measured value, and mostly too low."}, "notes": ["The crystal is taken as perfectly ordered, and any mixing of its elements on one kind of site, as in a solid solution, would usually lower the conductivity, and greatly if their masses differ widely.", "The conductivity is a mean over directions, for the perfect lattice as it is at 0 K, whether or not that survives to this temperature.", "The force constants were fitted to the forces in 100 randomly displaced supercells, with Born charges found by perturbation theory with r²SCAN.", "The strongest bonds set the cubic forces' share, which says little of a loosely held atom.", "The carriers' medians are weighted by the heat that each mode carries, and that of the free path needn't be the product of the other two. These medians follow whichever modes still carry the heat, so more scattering can raise them.", "Branches are counted from the lowest at each wavevector.", "The phonons' mesh has 630 wavevectors, and a listed mode's share of the heat is that of all its equivalent wavevectors together. The modes nearest Γ also stand for the longer waves that the mesh misses, so their shares, and those of the lowest frequencies, depend on the mesh.", "Tunnelling between branches is in the conductivity, and is left out of the shares of the heat and of the medians.", "An element's sites are numbered in the order in which the structure lists them.", "Wavevectors q are in the reciprocal axes of the conventional cell. After ≡ comes the shortest equivalent one.", "The remaining notes are on the crystal's structure and ground state.", "The gap in r²SCAN+rVV10 is typically 20 to 30% too narrow, by our tests."], "caution": "Some of these results are doubtful; see the notes after them.", "values": {"conductivity_W_per_m_K": 0.55, "conductivity_by_axis_W_per_m_K": {"a": 0.58, "b": 0.41, "c": 0.64}, "principal_conductivities_W_per_m_K": [0.41, 0.58, 0.66], "isotopically_pure_conductivity_W_per_m_K": 0.55, "conductivity_in_100_nm_grains_W_per_m_K": 0.46, "conductivity_by_axis_within_one_100_nm_grain_W_per_m_K": {"a": 0.5, "b": 0.34, "c": 0.52}, "frequency_below_which_heat_is_carried_in_100_nm_grains_cm-1": {"50%": 22, "90%": 82}, "percent_of_heat_by_the_lowest_three_branches_in_100_nm_grains": 70, "lattice_thermal_diffusivity_mm2_per_s": 0.51, "isochoric_heat_capacity_MJ_per_m3_K": 1.08, "heat_carriers": {"median_free_path_nm": 14, "median_speed_km_per_s": 1.5, "median_lifetime_ps": 7.7, "percent_of_heat_capacity_that_carries_half_the_heat": 0.8}, "frequency_below_which_heat_is_carried_cm-1": {"50%": 18, "90%": 71}, "percent_of_heat_by_frequency_cm-1": {"0 to 20": 54, "20 to 40": 27, "40 to 60": 7, "60 to 80": 3, "80 to 100": 2, "100 to 120": 0, "120 to 140": 1, "140 to 160": 1, "over 160": 4}, "percent_of_heat_by_branch": {"1": 27, "2": 29, "3": 21, "4": 3, "5": 2, "6": 2, "7 to 42": 17}, "modes_that_carry_the_most_heat": [{"branch": 3, "at": "q = (0, 0, 1/9)", "equivalent_wavevectors": 2, "frequency_cm-1": 13, "speed_km_per_s": 2.8, "lifetime_ps": 41, "percent_of_heat": 3.1}, {"branch": 2, "at": "q = (0, 0, 1/9)", "equivalent_wavevectors": 2, "frequency_cm-1": 8, "speed_km_per_s": 2.2, "lifetime_ps": 60, "percent_of_heat": 2.8}, {"branch": 3, "at": "q = (0, 1/5, 0)", "equivalent_wavevectors": 2, "frequency_cm-1": 11, "speed_km_per_s": 2.2, "lifetime_ps": 49, "percent_of_heat": 2.6}, {"branch": 3, "at": "q = (1/7, 0, 0)", "equivalent_wavevectors": 2, "frequency_cm-1": 16, "speed_km_per_s": 3.0, "lifetime_ps": 22, "percent_of_heat": 2.3}, {"branch": 3, "at": "q = (0, 1/5, 1/9)", "equivalent_wavevectors": 4, "frequency_cm-1": 18, "speed_km_per_s": 2.5, "lifetime_ps": 16, "percent_of_heat": 1.9}, {"branch": 1, "at": "q = (1/7, 1/5, −1/9)", "equivalent_wavevectors": 4, "frequency_cm-1": 7, "speed_km_per_s": 1.9, "lifetime_ps": 25, "percent_of_heat": 1.8}, {"branch": 2, "at": "q = (1/7, 0, 0)", "equivalent_wavevectors": 2, "frequency_cm-1": 10, "speed_km_per_s": 1.9, "lifetime_ps": 42, "percent_of_heat": 1.7}, {"branch": 2, "at": "q = (0, 1/5, 1/9)", "equivalent_wavevectors": 4, "frequency_cm-1": 9, "speed_km_per_s": 1.7, "lifetime_ps": 29, "percent_of_heat": 1.5}], "heat_capacity_weighted_anharmonic_linewidth_percent_of_frequency": 6.3, "cubic_forces_at_classical_thermal_displacements_percent_of_harmonic": 24, "four_phonon_percent_of_heat_carrying_phonons_scattering": 13, "tunnelling_percent_of_conductivity": 21}, "structure": {"cell": {"a": 9.286, "b": 13.685, "c": 8.323, "beta": 103.55}, "sites": [["Cs", "4g", 0, 0.1741, 0], ["Cs", "4h", 0, 0.2572, 0.5], ["Cs", "4i", 0.3847, 0, 0.1492], ["In", "4i", 0.1688, 0, 0.6523], ["S", "4i", 0.1036, 0, 0.3396], ["S", "8j", 0.2063, 0.3538, 0.2201]], "relaxed_in": "r²SCAN+rVV10", "starting_structure": "a calculated one, made by putting other elements into a structure from the Materials Project or the Crystallography Open Database and relaxing it with the learned potential PET-OMat"}, "ground_state": {"method": "r²SCAN+rVV10", "program": "dft", "energy_above_hull_meV_per_atom": 0, "magnetic_order": "none"}, "notes_on_the_results": {"notes": ["The direction of the lowest principal value lies along b.", "The conductivity would be 13% higher without four-phonon scattering, and 1% lower in the relaxation-time approximation.", "Our own correction for the longest sound waves, which phono3py's mesh samples poorly, gives 11% of the conductivity.", "The grains' walls are taken to scatter every phonon. The conductivity in grains includes 0.12 W/(m K) of tunnelling, which was calculated again with the walls' scattering added to the modes' widths. The values by axis within one grain include tunnelling.", "Tunnelling isn't calculated again for the mean values without four-phonon scattering and with one isotope of each element, but is held at 0.12 W/(m K).", "By the fitted force constants, the lowest optical mode at Γ is 32 cm⁻¹, with 87% of its kinetic energy on Cs (67% on Cs3 and 18% on Cs2) and 12% on S; and the lowest mode of the waves that double the cell, at q = (1, 0, 1/2) ≡ (0, 1, 1/2), is 9 cm⁻¹, with 82% of its kinetic energy on Cs (51% on Cs3 and 29% on Cs2) and 14% on S (13% on S2). Under 40 cm⁻¹ the fit can be off by tens of cm⁻¹, and can hide a weak instability. A mode can be low because its atoms are heavy, so these shares needn't show which atom is held most loosely.", "At 300 K its phonons are strongly damped. Heat then also shifts their frequencies, which is left out, and can change the value by a third or more.", "In its harmonic spectrum, by frozen waves, a mode at Γ or on the zone's boundary is too soft, beside the calculation's noise, to be sure of its frequency or that it's real.", "The remaining notes are on the crystal's structure and ground state.", "Learned potentials relaxed some other structures of this formula and put them higher, and DFT didn't calculate them, so one may still be lower."]}, "run_times": {"this_property": ["Drawing of randomly displaced supercells: 2 s on 4 vCPUs (Intel Xeon).", "r²SCAN+rVV10 single point, 104 runs: from 7 s (56 atoms, 2 k-points) to 1.7 min (70 atoms, 12 k-points) on 16 vCPUs, summing to 34 min.", "r²SCAN DFPT permittivity and Born charges with their ground state (14 atoms, 30 k-points, further k-points of its own for the field's response): 23 s on 16 vCPUs (Intel Xeon).", "phono3py and FourPhonon, phonon Boltzmann transport with three-phonon scattering and randomly sampled four-phonon processes, after a fit of force constants to given forces (14 atoms, 630 three-phonon q-points): 5.9 min on 16 vCPUs (AMD EPYC).", "Together these used 11 vCPU-hours."]}}